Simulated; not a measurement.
{"molecule": "HfFCl2", "what": "How dichlorofluorohafnium ionises, takes up an electron and breaks into ions, in the gas", "formula": "Cl2FHf", "about": "Each species is calculated as one molecule in vacuum, in its lowest form found. Molecules are chosen to fill series, and some have never been made.", "series": ["The ions of MFCl2, in the gas", "The ions of HfCl2X, in the gas", "The ions of HfFX2, in the gas", "The ions of HfFₙCl2, in the gas", "The ions of HfF₃₋ₙClₙ, in the gas", "The ions of HfFClₙ, in the gas", "Ions by the loss of F from MFCl2, in the gas", "Ions by the loss of X from HfCl2X, in the gas", "Ions by the loss of F from HfFX2, in the gas", "Ions by the loss of F from HfF₃₋ₙClₙ, in the gas", "Ions by the loss of F from HfFClₙ, in the gas", "Ions by the loss of Cl from MFCl2, in the gas", "Ions by the loss of Cl from HfCl2X, in the gas", "Ions by the loss of X from HfFX2, in the gas", "Ions by the loss of Cl from HfFₙCl2, in the gas", "Ions by the loss of Cl from HfF₃₋ₙClₙ, in the gas", "Ions by the loss of Cl from HfFClₙ, in the gas"], "method": {"program": "PySCF 2.15.1, with density fitting. Our own code converges most of its orbitals, by direct minimisation, moves the atoms, and does some of its sums in a faster order.", "structures": "Relaxed in ωB97X-D3(BJ) and def2-TZVP (def2-SVP on C and H past 12 atoms), with core potentials beyond Kr, and with diffuse s and p functions for an anion. Differences of its forces gave the harmonic vibrations. Hirshfeld's charges and spins rest on spherical, spin-restricted Hartree–Fock atoms in their ground configurations, with fractional fillings.", "search": "A neutral's shapes, conformers and spins were searched with the learned potential OrbMol-v2, and then with DFT. Each ion was relaxed in its likely spins, first in def2-SVP, from the neutral's structure, from forms that the potential proposed and, with up to 8 atoms, from stretched and bent ones. It's the lowest form that any start reached, even if its bonds changed. Other isomers weren't searched for, and may lie lower.", "energies": "Differences of single points on those structures, with all electrons and scalar relativity (X2C), in x2c-TZVPPall with diffuse s, p and d functions (on H, x2c-TZVPall with a diffuse s). Each electronic state is the lowest found in ωB97X-D3(BJ), and the other methods start from it. Open shells are unrestricted, and so is a singlet where that was found to lower it. The main method is ωB97M-V, whose VV10 term is added after convergence, and B2GP-PLYP is a double hybrid. Each species has the spin that is lowest in ωB97M-V, unless all three other functionals put another lower. PBE0, and r²SCAN more so, tend to spread a hole or an extra electron too widely, which makes such ions too stable. An anion counts only if it holds its electron, in ωB97M-V and at its own structure, since the energy of one that doesn't depends on the basis.", "CCSD(T)": "On BHandHLYP's determinant of the same state, in x2c-QZVPPall with diffuse s to f functions (on H, x2c-TZVPPall with diffuse s and p). The empty orbitals are cut to the natural ones with fillings over about 10⁻⁴, and MP2 adds the rest. The valence is correlated, with the outer core of groups 1 to 12 and the filled d shell of groups 13 and 14. It isn't extrapolated to a complete basis.", "shared_terms": "Every method's value includes the same spin–orbit shift, from two-component X2C with Boettger's screening, in a split-valence basis, with 30% exact and 70% non-collinear Slater exchange, whose spin part is scaled where a transition metal's spin would otherwise change. In tests that scaling itself lowered a state by up to 0.14 eV (2% of an ionisation energy), and which states had it isn't recorded. The shift can also miss much of a degenerate level's lowering, which matters most in small radicals of heavy metals. Adiabatic values and thresholds are for 0 K, with the same unscaled zero-point energies. Vertical ones have none. An affinity is positive where the anion lies below the neutral.", "neutrals_whose_search_was_refined_in_PBE0-D3(BJ)_in_dft": ["HfFCl2", "HfCl2"]}, "checks_against_measurements": ["On 24 measured vertical ionisation energies of transition metals' compounds (d⁰ and d¹⁰ halides and oxides, metallocenes and two carbonyls), ωB97M-V is off by a mean of 0.22 eV (2.3%), which passes the limit of 5% that was set beforehand, as do its trends. It had no case like this one, so this counts as unchecked.", "On 23 measured adiabatic ionisation energies of transition metals' compounds (small oxides, carbonyls, Cp compounds and three monofluorides), ωB97M-V is off by a mean of 0.22 eV (2.9%), which passes the limit of 5% that was set beforehand, as do its trends. It had no case like this one, so this counts as unchecked.", "On 36 measured adiabatic electron affinities of transition metals' compounds (mostly oxides and carbonyls, with only two halides), ωB97M-V is off by a mean of 0.20 eV (9.8%), which passes the limit of 12% that was set beforehand, as do its trends. It had no case like this one, so this counts as unchecked.", "On 14 measured vertical detachment energies (two thirds of them of metal halides' closed-shell anions), ωB97M-V is off by a mean of 0.13 eV (2.7%), but that is too few to judge. It gave no value for 1 more. Its mean signed error is -2.0%, and its largest is 0.22 eV. Its differences between related molecules are 17% off, and 5 of the 5 that are clearly not zero have the right sign. The other methods' mean errors are PBE0-D3(BJ) 11.1% on 14, r²SCAN-D4 15.0% on 14, B2GP-PLYP-D3(BJ) 5.4% on 14, CCSD(T) 1.2% on 14.", "On 16 measured thresholds of dissociative ionisation (of halomethanes, three hydrides and three carbonyls), ωB97M-V is off by a mean of 0.25 eV (2.1%), which passes the limit of 3% that was set beforehand, as do its trends. It had no case like this one, so this counts as unchecked.", "Vertical affinities and the other thresholds have no check of their own."], "check_of_the_search": "120 of these molecules, of up to 25 atoms, were drawn at random and calculated again from other starts, with twice the search. Of 63 main-group ones, 59 kept their ionisation energies and adiabatic affinity within 0.05 eV (about 0.5% of an ionisation energy), and in 1 a value changed by over 0.2 eV or only one search found the ion. Of 57 with a transition metal, 54 kept their ionisation energies and adiabatic affinity within 0.05 eV (about 0.5% of an ionisation energy), and in none a value changed by over 0.2 eV or only one search found the ion.", "check_in_a_second_code": "Psi4 1.11 repeated ωB97M-V's single points for 56 small molecules drawn at random, from its own first guess and with no search for the electronic state. Of 99 adiabatic ionisation energies and affinities, 88 agree within 0.02 eV (about 0.2% of an ionisation energy, or 1% of an affinity), and 9 differ by over 0.1 eV. In 8 of those Psi4's total energies are the higher, as they would be if it stopped in a higher state. The median difference is 0.3 meV. ", "doubts": ["Some of these results are doubtful; see the notes after them."], "ionisation": {"vertical_ionisation_energy": {"eV": {"ωB97M-V": 8.14, "PBE0-D3(BJ)": 8.19, "r²SCAN-D4": 8.23, "B2GP-PLYP-D3(BJ)": 8.13, "CCSD(T)": 8.12}, "agreement": "They agree on its sign, and span 0.11 eV (1% of ωB97M-V's).", "of_which_eV": {"spin–orbit": 0.01}}, "adiabatic_ionisation_energy": {"eV": {"ωB97M-V": 7.86, "PBE0-D3(BJ)": 7.86, "r²SCAN-D4": 7.87, "B2GP-PLYP-D3(BJ)": 7.86, "CCSD(T)": 7.89}, "agreement": "They agree on its sign, and span 0.03 eV (0% of ωB97M-V's).", "of_which_eV": {"zero-point": 0.02, "spin–orbit": -0.02}}, "the_ion's_relaxation_from_the_neutral's_structure_in_ωB97M-V_eV": -0.27, "the_orbital_that_is_emptied_in_ωB97M-V": {"percent_on": {"Hf 5d": 58, "Hf 6s": 34, "beyond the free atoms' filled and partly filled shells": 7}, "rms_radius_Å": 1.6, "without_that_electron_it_is_a": "singlet"}}, "attachment": {"vertical_electron_affinity": {"eV": {"ωB97M-V": 1.29, "PBE0-D3(BJ)": 1.19, "r²SCAN-D4": 1.09, "B2GP-PLYP-D3(BJ)": 1.29, "CCSD(T)": 1.38}, "agreement": "They agree on its sign, and span 0.29 eV (22% of ωB97M-V's).", "of_which_eV": {"spin–orbit": 0.01}}, "adiabatic_electron_affinity": {"eV": {"ωB97M-V": 1.34, "PBE0-D3(BJ)": 1.2, "r²SCAN-D4": 1.09, "B2GP-PLYP-D3(BJ)": 1.32, "CCSD(T)": 1.43}, "agreement": "They agree on its sign, and span 0.34 eV (25% of ωB97M-V's).", "of_which_eV": {"zero-point": 0.01, "spin–orbit": 0.0}}, "anion's_vertical_detachment_energy": {"eV": {"ωB97M-V": 1.47, "PBE0-D3(BJ)": 1.35, "r²SCAN-D4": 1.24, "B2GP-PLYP-D3(BJ)": 1.45, "CCSD(T)": 1.55}, "agreement": "They agree on its sign, and span 0.31 eV (21% of ωB97M-V's).", "of_which_eV": {"spin–orbit": 0.01}}, "the_ion's_relaxation_from_the_neutral's_structure_in_ωB97M-V_eV": -0.05, "the_extra_electron's_orbital_in_the_relaxed_anion_in_ωB97M-V": {"percent_on": {"Hf 6s": 47, "Hf 5d": 46, "beyond the free atoms' filled and partly filled shells": 6}, "rms_radius_Å": 2.0, "without_that_electron_it_is_a": "doublet"}}, "breaking": {"a_threshold_is": "The least energy that an electron has to bring, for two parts at rest in their lowest forms. An ion can appear later than that, since no barrier or rate of breaking is calculated, and attachment happens only at the molecule's resonances, which aren't calculated either. A negative threshold means that the step gives out energy. To break a bond into neutrals or an ion pair, an electron usually has to excite the molecule first, which can take several eV more than the energy given. Only the breaks that are listed were calculated, and another, such as one within a ligand or the loss of H2 or HX, may need less.", "breaks": [{"parts": [{"species": "HfCl2", "name": "hafnium dichloride", "spins": {"HfCl2": "singlet", "HfCl2⁺": "doublet", "HfCl2⁻": "doublet"}, "in_ωB97M-V_eV": {"adiabatic ionisation energy": 7.66, "adiabatic electron affinity": 1.25}}, {"species": "F", "name": "fluorine atom", "spins": {"F": "doublet", "F⁺": "triplet", "F⁻": "singlet"}, "in_ωB97M-V_eV": {"adiabatic ionisation energy": 17.43, "adiabatic electron affinity": 3.34}}], "thresholds": [{"bond dissociation energy at 0 K": "HfFCl2 → HfCl2 + F", "eV": {"ωB97M-V": 6.64, "PBE0-D3(BJ)": 6.76, "r²SCAN-D4": 7.02, "B2GP-PLYP-D3(BJ)": 6.8, "CCSD(T)": 6.74}, "agreement": "They agree on its sign, and span 0.38 eV (6% of ωB97M-V's).", "of_which_eV": {"zero-point": -0.06, "spin–orbit": -0.03}}, {"dissociative ionisation": "e⁻ + HfFCl2 → HfCl2⁺ + F + 2 e⁻", "eV": {"ωB97M-V": 14.31, "PBE0-D3(BJ)": 14.16, "r²SCAN-D4": 14.36, "B2GP-PLYP-D3(BJ)": 14.27, "CCSD(T)": 14.35}, "agreement": "They agree on its sign, and span 0.20 eV (1% of ωB97M-V's).", "of_which_eV": {"zero-point": -0.04, "spin–orbit": 0.01}, "dissociation_energy_of_HfFCl2⁺_into_these_in_ωB97M-V_eV": 6.45}, {"dissociative ionisation": "e⁻ + HfFCl2 → HfCl2 + F⁺ + 2 e⁻", "eV": {"ωB97M-V": 24.07, "PBE0-D3(BJ)": 24.19, "r²SCAN-D4": 24.54, "B2GP-PLYP-D3(BJ)": 24.17, "CCSD(T)": 24.06}, "agreement": "They agree on its sign, and span 0.48 eV (2% of ωB97M-V's).", "of_which_eV": {"zero-point": -0.06, "spin–orbit": -0.03}, "dissociation_energy_of_HfFCl2⁺_into_these_in_ωB97M-V_eV": 16.22}, {"dissociative attachment": "e⁻ + HfFCl2 → HfCl2⁻ + F", "eV": {"ωB97M-V": 5.39, "PBE0-D3(BJ)": 5.48, "r²SCAN-D4": 5.78, "B2GP-PLYP-D3(BJ)": 5.45, "CCSD(T)": 5.39}, "agreement": "They agree on its sign, and span 0.39 eV (7% of ωB97M-V's).", "of_which_eV": {"zero-point": -0.06, "spin–orbit": -0.08}, "dissociation_energy_of_HfFCl2⁻_into_these_in_ωB97M-V_eV": 6.73}, {"dissociative attachment": "e⁻ + HfFCl2 → HfCl2 + F⁻", "eV": {"ωB97M-V": 3.31, "PBE0-D3(BJ)": 3.54, "r²SCAN-D4": 3.73, "B2GP-PLYP-D3(BJ)": 3.45, "CCSD(T)": 3.39}, "agreement": "They agree on its sign, and span 0.42 eV (13% of ωB97M-V's).", "of_which_eV": {"zero-point": -0.06, "spin–orbit": -0.03}, "dissociation_energy_of_HfFCl2⁻_into_these_in_ωB97M-V_eV": 4.65}, {"ion pair": "e⁻ + HfFCl2 → HfCl2⁺ + F⁻ + e⁻", "eV": {"ωB97M-V": 10.97, "PBE0-D3(BJ)": 10.94, "r²SCAN-D4": 11.08, "B2GP-PLYP-D3(BJ)": 10.91, "CCSD(T)": 11.01}, "agreement": "They agree on its sign, and span 0.17 eV (2% of ωB97M-V's).", "of_which_eV": {"zero-point": -0.04, "spin–orbit": 0.01}}]}, {"parts": [{"species": "HfFCl", "name": "chlorofluorohafnium", "spins": {"HfFCl": "singlet", "HfFCl⁺": "doublet", "HfFCl⁻": "doublet"}, "in_ωB97M-V_eV": {"adiabatic ionisation energy": 7.66, "adiabatic electron affinity": 1.11}}, {"species": "Cl", "name": "chlorine atom", "spins": {"Cl": "doublet", "Cl⁺": "triplet", "Cl⁻": "singlet"}, "in_ωB97M-V_eV": {"adiabatic ionisation energy": 12.99, "adiabatic electron affinity": 3.59}}], "thresholds": [{"bond dissociation energy at 0 K": "HfFCl2 → HfFCl + Cl", "eV": {"ωB97M-V": 5.09, "PBE0-D3(BJ)": 5.26, "r²SCAN-D4": 5.43, "B2GP-PLYP-D3(BJ)": 5.2, "CCSD(T)": 5.1}, "agreement": "They agree on its sign, and span 0.34 eV (7% of ωB97M-V's).", "of_which_eV": {"zero-point": -0.04, "spin–orbit": -0.09}}, {"dissociative ionisation": "e⁻ + HfFCl2 → HfFCl⁺ + Cl + 2 e⁻", "eV": {"ωB97M-V": 12.75, "PBE0-D3(BJ)": 12.7, "r²SCAN-D4": 12.81, "B2GP-PLYP-D3(BJ)": 12.74, "CCSD(T)": 12.75}, "agreement": "They agree on its sign, and span 0.11 eV (1% of ωB97M-V's).", "of_which_eV": {"zero-point": -0.02, "spin–orbit": -0.05}, "dissociation_energy_of_HfFCl2⁺_into_these_in_ωB97M-V_eV": 4.89}, {"dissociative ionisation": "e⁻ + HfFCl2 → HfFCl + Cl⁺ + 2 e⁻", "eV": {"ωB97M-V": 18.08, "PBE0-D3(BJ)": 18.23, "r²SCAN-D4": 18.46, "B2GP-PLYP-D3(BJ)": 18.09, "CCSD(T)": 18.0}, "agreement": "They agree on its sign, and span 0.46 eV (3% of ωB97M-V's).", "of_which_eV": {"zero-point": -0.04, "spin–orbit": -0.06}, "dissociation_energy_of_HfFCl2⁺_into_these_in_ωB97M-V_eV": 10.22}, {"dissociative attachment": "e⁻ + HfFCl2 → HfFCl⁻ + Cl", "eV": {"ωB97M-V": 3.98, "PBE0-D3(BJ)": 4.13, "r²SCAN-D4": 4.34, "B2GP-PLYP-D3(BJ)": 4.05, "CCSD(T)": 3.93}, "agreement": "They agree on its sign, and span 0.41 eV (10% of ωB97M-V's).", "of_which_eV": {"zero-point": -0.05, "spin–orbit": -0.12}, "dissociation_energy_of_HfFCl2⁻_into_these_in_ωB97M-V_eV": 5.32}, {"dissociative attachment": "e⁻ + HfFCl2 → HfFCl + Cl⁻", "eV": {"ωB97M-V": 1.5, "PBE0-D3(BJ)": 1.74, "r²SCAN-D4": 1.86, "B2GP-PLYP-D3(BJ)": 1.69, "CCSD(T)": 1.57}, "agreement": "They agree on its sign, and span 0.36 eV (24% of ωB97M-V's).", "of_which_eV": {"zero-point": -0.04, "spin–orbit": -0.05}, "dissociation_energy_of_HfFCl2⁻_into_these_in_ωB97M-V_eV": 2.84}, {"ion pair": "e⁻ + HfFCl2 → HfFCl⁺ + Cl⁻ + e⁻", "eV": {"ωB97M-V": 9.16, "PBE0-D3(BJ)": 9.18, "r²SCAN-D4": 9.24, "B2GP-PLYP-D3(BJ)": 9.23, "CCSD(T)": 9.23}, "agreement": "They agree on its sign, and span 0.08 eV (1% of ωB97M-V's).", "of_which_eV": {"zero-point": -0.02, "spin–orbit": -0.01}}]}], "notes": ["In ωB97M-V the lowest dissociative ionisation here is e⁻ + HfFCl2 → HfFCl⁺ + Cl + 2 e⁻, at 12.75 eV. It's the lowest in the other methods too.", "In ωB97M-V the lowest dissociative attachment here is e⁻ + HfFCl2 → HfFCl + Cl⁻, at 1.50 eV. It's the lowest in the other methods too."]}, "structures": [{"species": "HfFCl2", "spin": "doublet", "⟨S²⟩_in_ωB97M-V": 0.75, "in_ωB97X-D3(BJ)": {"parts": [{"part": "Hf", "count": 1, "Hirshfeld_charge_e": 0.67, "Hirshfeld_spin": 0.95}, {"part": "F", "count": 1, "distances_Å": {"Hf–F": 1.897}, "Hirshfeld_charge_e": -0.26, "Hirshfeld_spin": 0.01}, {"part": "Cl", "count": 2, "distances_Å": {"Hf–Cl": 2.335}, "Hirshfeld_charge_e": -0.2, "Hirshfeld_spin": 0.02}], "angles_degrees": {"Cl–Hf–Cl": [123], "Cl–Hf–F": [119]}, "zero_point_energy_eV": 0.105, "harmonic_wavenumbers_cm⁻¹": "56 84 130 379 395 650", "atoms_Å": "Hf 0.000 0.000 0.000; F -0.451 -0.086 -1.840; Cl 1.698 1.456 0.669; Cl -1.163 -1.351 1.508"}}, {"species": "HfFCl2⁺", "spin": "singlet", "starts_relaxed": {"by the learned potential": 24, "by DFT": 8}, "in_ωB97X-D3(BJ)": {"parts": [{"part": "Hf", "count": 1, "Hirshfeld_charge_e": 1.23}, {"part": "F", "count": 1, "distances_Å": {"Hf–F": 1.846}, "Hirshfeld_charge_e": -0.18}, {"part": "Cl", "count": 2, "distances_Å": {"Hf–Cl": 2.255}, "Hirshfeld_charge_e": -0.02}], "angles_degrees": {"Cl–Hf–Cl": [111], "Cl–Hf–F": [111]}, "zero_point_energy_eV": 0.124, "harmonic_wavenumbers_cm⁻¹": "88 115 158 452 456 728", "atoms_Å": "Hf 0.000 0.000 0.000; F -0.787 0.321 -1.639; Cl 1.034 1.855 0.760; Cl -1.532 -0.733 1.484"}}, {"species": "HfFCl2⁻", "spin": "singlet", "spins_relaxed": ["singlet", "triplet"], "starts_relaxed": {"by the learned potential": 40, "by DFT": 16}, "in_ωB97X-D3(BJ)": {"parts": [{"part": "Hf", "count": 1, "Hirshfeld_charge_e": 0.01}, {"part": "F", "count": 1, "distances_Å": {"Hf–F": 1.922}, "Hirshfeld_charge_e": -0.32}, {"part": "Cl", "count": 2, "distances_Å": {"Hf–Cl": 2.396}, "Hirshfeld_charge_e": -0.35}], "angles_degrees": {"Cl–Hf–Cl": [134], "Cl–Hf–F": [113]}, "zero_point_energy_eV": 0.091, "harmonic_wavenumbers_cm⁻¹": "53 79 108 317 327 589", "atoms_Å": "Hf 0.000 0.000 0.000; F -0.402 -0.075 -1.878; Cl 1.750 1.554 0.511; Cl -1.359 -1.474 1.312"}}], "notes_on_the_results": {"doubts": ["In the reference determinant of CCSD(T), HfCl2 is a mixture of spins (⟨S²⟩ is 0.51, against 0.00 for a pure singlet), which makes CCSD(T) and B2GP-PLYP-D3(BJ) less sure.", "In the reference determinant of CCSD(T), HfFCl is a mixture of spins (⟨S²⟩ is 0.48, against 0.00 for a pure singlet), which makes CCSD(T) less sure."]}, "run_times": ["ωB97X-D3(BJ) relaxations of a neutral species, with its vibrations, and its single points in four functionals and with spin–orbit coupling, and its ions at that structure, its Hartree–Fock orbitals and its dipole in small fields, in PySCF, 5 runs (1 to 4 atoms): 14 to 594 s each on 4 vCPUs (AMD EPYC).", "CCSD(T) in a quadruple-zeta basis, in PySCF, 6 runs (4 atoms): 85 to 638 s each on 16 vCPUs (AMD EPYC).", "search over the ions' shapes, conformers and spins, with the learned potential OrbMol-v2, 3 runs (3 to 4 atoms): 21 to 37 s each on 4 vCPUs (AMD EPYC, Intel Xeon).", "ωB97X-D3(BJ) relaxations of a cation, with its vibrations, and its single points in four functionals and with spin–orbit coupling, in PySCF, 5 runs (1 to 4 atoms): 10 to 376 s each on 4 vCPUs (AMD EPYC).", "ωB97X-D3(BJ) relaxations of an anion, with its vibrations, and its single points in four functionals and with spin–orbit coupling, in PySCF, 5 runs (1 to 4 atoms): 13 to 583 s each on 4 vCPUs (AMD EPYC).", "CCSD(T) in a quadruple-zeta basis, in PySCF, 6 runs (3 atoms): 131 to 778 s each on 8 vCPUs (AMD EPYC, Intel Xeon).", "CCSD(T) in a quadruple-zeta basis, in PySCF, 6 runs (1 atoms): 6 to 10 s each on 4 vCPUs (AMD EPYC).", "search over shapes, conformers and spins, with the learned potential OrbMol-v2 (3 atoms): 12 s on 4 vCPUs (AMD EPYC)."]}